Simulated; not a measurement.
{"formula": "Zr7O11N2", "space_group": "P1", "property": "elastic stiffness", "method": {"name": "r²SCAN, from the stresses under strains of about 1% with the atoms relaxed, at 0 K", "program": "dft", "known_error": "In our tests of r²SCAN on semiconductors and insulators without moments, the bulk modulus was typically 6% from the measured one (167 crystals), and the shear modulus 4%, mostly too high (57)."}, "notes": ["The constants are the independent ones, in Voigt's notation, with x along a and y in the plane of a and b.", "The first three moduli are a polycrystal's, as Hill's means of Reuss's and Voigt's bounds, and they give the sound speeds and the Debye temperature. The hydrostatic bulk modulus is a single crystal's, in the limit of zero pressure. The minimum conductivity is Cahill's estimate of what vibrations alone would carry in the same solid fully disordered, at high temperature, and isn't the crystal's.", "An elastically stable crystal can still have unstable vibrations.", "The remaining notes are on the crystal's structure and ground state.", "The gap in r²SCAN is typically 20 to 30% too narrow, by our tests."], "values": {"bulk_modulus_GPa": 205, "shear_modulus_GPa": 94.7, "young_modulus_GPa": 246, "poisson_ratio": 0.3, "elastically_stable": true, "elastic_constants_GPa": {"C11": 394, "C12": 112, "C13": 127, "C22": 404, "C23": 103, "C33": 368, "C44": 76.2, "C55": 83.3, "C66": 75.1, "C14": 4.1, "C15": -42.5, "C16": -5.6, "C24": 9.6, "C25": 2.6, "C26": -5.1, "C34": -2.7, "C35": 37.4, "C36": -9.0, "C45": -8.7, "C46": -2.3, "C56": -0.9}, "density_g_per_cm3": 5.96, "hydrostatic_bulk_modulus_GPa": 205, "bulk_modulus_bounds_GPa": [205, 206], "shear_modulus_bounds_GPa": [87.6, 102], "universal_anisotropy_index": 0.82, "bulk_over_shear_modulus": 2.17, "young_moduli_along_x_y_z_GPa": [298, 357, 284], "linear_compressibilities_along_x_y_z_per_TPa": [1.5, 1.62, 1.76], "longitudinal_sound_speed_km_per_s": 7.46, "transverse_sound_speed_km_per_s": 3.99, "mean_sound_speed_km_per_s": 4.45, "debye_temperature_K": 583, "minimum_lattice_thermal_conductivity_W_per_m_K": 1.7}, "structure": {"cell": {"a": 8.08, "b": 8.09, "c": 8.12, "alpha": 72.8, "beta": 72.28, "gamma": 72.46}, "sites": [["Zr", "1a", 0, 0, 0], ["Zr", "1a", 0.0128, 0.8403, 0.6352], ["Zr", "1a", 0.0834, 0.5769, 0.284], ["Zr", "1a", 0.1568, 0.3866, 0.9206], ["Zr", "1a", 0.2127, 0.1876, 0.5854], ["Zr", "1a", 0.3302, 0.9456, 0.2369], ["Zr", "1a", 0.3958, 0.6948, 0.8932], ["Zr", "1a", 0.4401, 0.5077, 0.5375], ["Zr", "1a", 0.5212, 0.317, 0.1823], ["Zr", "1a", 0.6052, 0.1012, 0.7932], ["Zr", "1a", 0.6917, 0.8857, 0.4111], ["Zr", "1a", 0.7474, 0.702, 0.0441], ["Zr", "1a", 0.8064, 0.491, 0.7146], ["Zr", "1a", 0.893, 0.2254, 0.3389], ["O", "1a", 0.1144, 0.0537, 0.4419], ["O", "1a", 0.1201, 0.144, 0.1164], ["O", "1a", 0.2007, 0.9408, 0.7674], ["O", "1a", 0.2087, 0.8007, 0.1162], ["O", "1a", 0.2517, 0.7353, 0.4468], ["O", "1a", 0.2734, 0.5959, 0.7648], ["O", "1a", 0.2855, 0.4717, 0.0779], ["O", "1a", 0.308, 0.4175, 0.392], ["O", "1a", 0.442, 0.0655, 0.4048], ["O", "1a", 0.4829, 0.1453, 0.0586], ["O", "1a", 0.5147, 0.871, 0.9381], ["O", "1a", 0.5668, 0.7644, 0.2734], ["O", "1a", 0.5793, 0.7004, 0.6296], ["O", "1a", 0.6401, 0.3881, 0.3508], ["O", "1a", 0.6489, 0.351, 0.6932], ["O", "1a", 0.7791, 0.1266, 0.1886], ["O", "1a", 0.8849, 0.7921, 0.1945], ["O", "1a", 0.9213, 0.6901, 0.509], ["O", "1a", 0.9503, 0.5985, 0.8249], ["O", "1a", 0.9504, 0.4746, 0.1572], ["O", "1a", 0.9843, 0.3671, 0.4853], ["O", "1a", 0.9962, 0.263, 0.8232], ["N", "1a", 0.3509, 0.2653, 0.7179], ["N", "1a", 0.6274, 0.5181, 0.9774], ["N", "1a", 0.7751, 0.0211, 0.5471], ["N", "1a", 0.8458, 0.9315, 0.8737]], "relaxed_in": "r²SCAN", "starting_structure": "a calculated one from the Materials Project"}, "ground_state": {"method": "r²SCAN", "program": "dft", "energy_above_hull_meV_per_atom": 36, "magnetic_order": "none"}, "run_times": {"this_property": ["r²SCAN relaxation in a fixed cell for the elastic constants, 8 runs (40 atoms, 45 k-points): from 50 s to 3.0 min (both of those: 6 steps) on 16 vCPUs, summing to 12 min.", "r²SCAN relaxation in a fixed cell for the elastic constants, 5 runs (40 atoms, 45 k-points): from 5 s (3 steps) to 6 s (6 steps) on one H100 GPU, summing to 29 s.", "Together these used 3.2 vCPU-hours and 29 s of an H100."]}}